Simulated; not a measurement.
{"formula": "YbNb(BO3)2", "space_group": "R-3", "property": "electric field gradients and quadrupole couplings", "method": {"name": "r²SCAN", "program": "dft", "known_error": "In our tests on 74 crystals, none a known magnet or with a U, 83 quadrupole couplings lay typically 10% from the measured ones, but small ones can be far off, and in four salts with nearly degenerate d orbitals Fe's Mössbauer splittings were mostly 1.6 to 3 times too large."}, "notes": ["The gradients are for atoms at rest. Vzz is the tensor's principal value of largest size. A coupling is the size of eQVzz/h, for the isotope's tabulated quadrupole moment Q (Stone, IAEA, INDC(NDS)-0833, 2021).", "Spin–orbit coupling is left out, which can move the gradients at and beside Yb. In our tests it moved some heavy elements' by next to nothing, and Bi's in Bi₂Se₃ by over half.", "The remaining notes are on the crystal's structure and ground state.", "r²SCAN binds trivalent Yb too weakly, by about 0.6 eV for each Yb atom beyond its usual error, and divalent YbCl₂ by 0.4, in our tests against measurement. It also puts Yb's filled 4f levels too high, which narrows the gap of a compound of divalent Yb or closes it.", "r²SCAN can give a metal moments that are too large, or that the real one lacks, and can choose the wrong order."], "caution": "Some of these results are doubtful; see the notes after them.", "structure": {"cell": {"a": 4.884, "c": 16.056}, "sites": [["Yb", "3a", 0, 0, 0], ["Nb", "3b", 0, 0, 0.5], ["B", "6c", 0, 0, 0.2439], ["O", "18f", 0.0252, 0.2938, 0.2451]], "relaxed_in": "r²SCAN", "starting_structure": "a calculated one from the Alexandria database"}, "values": {"sites": {"Yb": {"Vzz_1e21_V_per_m2": null}, "Nb": {"Vzz_1e21_V_per_m2": 9.98, "asymmetry": 0.14, "isotope": "93Nb", "quadrupole_coupling_size_MHz": 77.2, "highest_NQR_line_MHz": 12.8}, "B": {"Vzz_1e21_V_per_m2": 2.74, "asymmetry": 0.07, "Vzz_axis": "along c", "isotope": "11B", "quadrupole_coupling_size_MHz": 2.69, "highest_NQR_line_MHz": 1.35}, "O": {"Vzz_1e21_V_per_m2": -6.1, "asymmetry": 0.83, "isotope": "17O", "quadrupole_coupling_size_MHz": 3.77, "highest_NQR_line_MHz": 1.03}}}, "ground_state": {"method": "r²SCAN", "program": "dft", "energy_above_hull_meV_per_atom": 50, "magnetic_order": "ferrimagnetic", "kind_of_order_is_decided_in_this_method": false}, "notes_on_the_results": {"notes": ["In 10²¹ V/m², Vzz comes out as −10.8 (asymmetry 0.04) at Yb. That isn't given as a value, since the f shell may be partly filled, and this calculation can't be relied on for which of its orbitals are filled.", "By Löwdin's projections, B's p orbital along the axis of Vzz holds 0.51 electrons, and the two across it 0.64 each on average. These counts move charge from anions to cations, so they compare only between sites with like neighbours, and to about 0.03 electron. In our tests an imbalance of under 0.2 electron followed the gradient poorly.", "At Nb and O, a coarser mesh of k-points may change the gradient by up to a quarter, or by 0.04 × 10²¹ V/m² where it is small.", "The gradients are those of the magnetic state, whose order, uneven filling of the orbitals or slight distortion can give a site a gradient or an asymmetry that the structure's symmetry forbids. Where it makes a site's atoms differ, the largest is given. Vzz runs from −6.10 to +5.38 at O. An NQR line leaves out the hyperfine field of that order, which would split it.", "Where the asymmetry is near 1, Vzz's sign and axis say little.", "The remaining notes are on the crystal's structure and ground state.", "The magnetic order is undecided, since the lowest states are too close to rank with confidence.", "A distortion to a lower symmetry strains the crystal by up to 1.2% and shifts atoms by up to 0.01 Å, which is averaged out in the structure that is given.", "With an open 4f shell on Yb, the crystal may really have a gap: in our tests r²SCAN left none in NaYbS₂, to which HSE06 gave 2.2 eV."]}, "run_times": {"this_property": ["r²SCAN single point with electric field gradients, 2 runs (10 atoms, spin-polarised): 7.6 min (1,859 k-points) and 9.2 min (4,046 k-points) on 16 vCPUs (Intel Xeon).", "r²SCAN single point (10 atoms, 800 k-points, spin-polarised): 4.1 min on 16 vCPUs (Intel Xeon).", "Together these used 5.6 vCPU-hours."]}}